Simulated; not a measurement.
{"step": "Zn(C2H5)2* → Zn(C2H5)* + C2H5*", "covered_by": "F*, 12 in the cell, or 11.8 a nm²", "face": "Ru(0001)", "about": "Part of a network of reactions for the thermal atomic layer deposition of Ru on itself. The slab was cut from the crystal at rev-vdW-DF2's lattice (a = 2.711, c = 4.276 Å), and is 6.4 Å thick, with its lowest 50% of atoms held. In rev-vdW-DF2's tests of this slab with Cl, CO and an adatom, a finer k-mesh than the energies' moved an energy of adsorption by up to 0.01 eV (0.5%), a wider cell (where the site was the same) by 0.01 eV (0.6%), and more held layers by 0.07 eV (3.3%), where the percentages are of those energies' mean size.", "method": "Plane-wave PAW DFT in our DFT code. rev-vdW-DF2 made the structures and vibrations, from starts that learned potentials proposed, and r²SCAN+rVV10, optB88-vdW and RPBE are single points on those structures. optB88-vdW is close kin to rev-vdW-DF2, so their agreement shows little. RPBE has no dispersion, so it binds large fragments too weakly, to the slab and to each other. A star marks what is adsorbed. Energies are electronic, with no zero-point energy unless they say so. PET-MAD ran with D3 dispersion. The slab is Ru64, with its lowest 32 atoms held, in a cell of 1.02 nm² by 25 Å, with a dipole correction. Its k-mesh is 2×2 shifted for structures and 3×3 shifted for energies, which are extrapolated from a Gaussian smearing of 0.2 eV. Each energy had a search for lower electronic states. rev-vdW-DF2's also tested for a magnet, and the other methods have spin only where it found one. In a bond or a structure the slab's atoms are marked (s) and the layer's (l), and z is from the slab's highest atom under the layer alone. Atoms count as bonded within 1.22 times the sum of their covalent radii plus 0.1 Å, and hollows of different stacking aren't told apart. Wavenumbers are with the slab held still, so by the reduced mass the stretch of a bond to one of its atoms is too low, by up to about half where that atom is much the lighter. The layer is held still too, so the stretch of a heavy atom's bond to one of its light atoms can be several times too low. The layer's copies are spectators, and whatever the equation names is added to them. Every structure has that same count, which stay whole on the slab but are arranged anew, and its energy is taken against the layer alone, as its own search arranged it, which needn't be the lowest way. What is added can squeeze the spectators into the rest of a small cell, which can cost more than on a wide face at this coverage. Only a metal atom that is added, bare or in a complex, may bond to spectators, and not if one of its ligands is their like. Any other bond to one counts as another species, and so as another step. Whether such a layer would form, or last at a process's temperature, isn't tested here. Each reactant and product is at its lowest found, in a cell of its own with the whole layer. But Zn(C2H5)2* was sought by landing the free molecule, so a lower form may lie behind a barrier. A path may pass through such a form, and the values still count from the given one.", "the_layer_alone_in_rev-vdW-DF2": {"copies_by_their_bonds": {"F to 3 Ru": 8, "F to 1 Ru": 4}}, "search": "The learned potential PET-MAD began 36 scans and 80 guesses with the bonds half made, tried tops in 96 further arrangements of the spectators, and refined the lowest. DFT tried 2 of its lowest paths, and a lower one may exist. Moves between sites, of the spectators too, are taken to be faster than the step.", "known_errors": ["Against 15 barriers of small molecules on Ru, Rh, Ir and NiAl, derived from measurements (three are those of functionals that match molecular beams, one of them RPBE), the mean absolute error was 0.41 eV (46% of the mean size) in rev-vdW-DF2, 0.50 (55%) in r²SCAN+rVV10, 0.35 (39%) in optB88-vdW and 0.16 (18%) in RPBE. On average rev-vdW-DF2 put the 7 from the gas 0.56 eV (77%) too low, the 5 splittings on the surface 0.29 eV (31%) too low and the 3 recombinations 0.28 eV (22%) too high. In rev-vdW-DF2, 29 differences between them of over 0.2 eV (0.87 on average) were 58% off, and 86% had the right sign. So rev-vdW-DF2 missed our pass mark (0.2 eV and 25%, with differences under 50% off and 85% right in sign). RPBE met it. Trends between faces are barely tested. No measured case had a halogen, a precursor or a large ligand, or was on Mo or a silicide.", "In all 26 whole reactions that were checked against tabulated enthalpies (of metal halides, carbonyls and RuO₄), all four methods put the way from the gaseous precursor to the film too far uphill, by a mean 1.6 to 1.9 eV a molecule (47% to 57% of the mean size). Their spread doesn't show this error, and how it's shared among the steps is unknown.", "That check is of clean faces. Among spectators only two values were checked, water's binding among O on Ru and CO's barrier to burning among O on Rh (with 0.44 of a layer, against the measured 0.5), and the mean absolute error was 0.18 eV (20% of the mean size) in rev-vdW-DF2, 0.33 (37%) in r²SCAN+rVV10, 0.18 (21%) in optB88-vdW and 0.27 (30%) in RPBE. These are too few for a pass.", "A lower arrangement may exist. A fragment that is no step's reactant has seldom had such a start.", "Of 161 random states and tops on covered faces, a search twice as long from another seed found one lower by over 0.1 eV for 29 (18%), by 1.12 eV at most, and only a higher one for 25. It found one for 1 of the 2 that had none.", "In 14 random cases with no spin in the narrower cells, VASP's r²SCAN+rVV10 gave the saddles' heights over their two ends within 0.008 eV of this program's on average (1.0% of their mean size), and 0.04 eV at worst."], "outcome": "On the lowest proposed path DFT couldn't converge this step's saddle, so the barrier is only an estimate, which may be too high or too low. The top is no stationary point: DFT relaxed it with its reacting coordinates held where PET-MAD's path was highest, and with springs on any other bond within the adsorbate that was about to part. ", "top_above_the_free_molecule_eV": {"clean": {"rev-vdW-DF2": -1.21, "r²SCAN+rVV10": -1.6, "optB88-vdW": -1.26, "RPBE": 0.18}}, "in_rev-vdW-DF2": {"apart": {"C2H5*": "C to 3 Ru; H to 1 Ru (×2)"}, "at_the_top": {"bonds_to_the_slab_Å": {"H15–Ru(s)": [1.99]}, "own_bonds_Å": {"Zn1–C2": 1.96, "C2–C5": 1.53, "C9–C12": 1.41, "C12–H15": 1.22}, "bader_charge_e": 1.26, "bader_charges_e": {"Zn1": 1.09, "C2": -0.24, "C5": 0.04, "C9": -0.01, "C12": -0.0}, "work_function_eV": {"the_layer_alone": 7.5, "with_it": 5.78}, "moment_of_the_cell_μB": 0.53, "wavenumbers_cm-1": "35 44 62 86 107 114 120 135 157 169 206 232 244 270 431 509 645 718 825 899 931 953 988 1059 1117 1133 1190 1206 1277 1370 1391 1412 1439 1444 1458 1808 2916 2953 2974 2987 2991 3012 3055 3078 3166", "to_the_nearest_spectators_Å": ["Zn1–F(l) 2.00", "Zn1–F(l) 2.02", "Zn1–F(l) 2.06"]}}, "notes": ["Zn(C2H5)2* has no energy on this layer, as no state was found in which both stay whole, with no bond between them that would count as another species.", "The clean face's top is no saddle.", "The two faces' tops are bound in unlike ways, so their difference includes a change of path."], "run_times": ["a search for a fragment's layers with the learned potential PET-MAD (88 atoms): 1,569 s on 16 vCPUs (AMD EPYC).", "anneals by molecular dynamics, and relaxations with a learned potential, and not DFT (76 atoms): 120 s on one shared H100.", "relaxations with a learned potential, and not DFT (76 atoms): 2 s on one shared H100.", "rev-vdW-DF2 relaxation of a slab in our DFT code, 4 runs (76 atoms): 44 to 110 s each on 16 vCPUs (AMD EPYC).", "rev-vdW-DF2 single point on a slab in our DFT code, with a search for lower electronic states, 4 runs (76 to 91 atoms): 115 to 805 s each on 16 vCPUs (AMD EPYC, Intel Xeon).", "a search for a fragment's poses with the learned potential PET-MAD (79 atoms): 1,328 s on 16 vCPUs (AMD EPYC).", "a search for a step's saddles with the learned potential PET-MAD, 2 runs (79 to 91 atoms): 1,539 to 2,758 s each on 16 vCPUs (AMD EPYC, Intel Xeon).", "a search for a fragment's poses among spectators with the learned potential PET-MAD (91 atoms): 764 s on 16 vCPUs (Intel Xeon).", "rev-vdW-DF2 search for a saddle and its ends in our DFT code, with the learned potential PET-MAD choosing the steps (91 atoms): 1,278 s on 16 vCPUs (AMD EPYC).", "r²SCAN+rVV10 single point on a slab in our DFT code, with a search for lower electronic states, 2 runs (76 to 91 atoms): 130 to 1,003 s each on 16 vCPUs (AMD EPYC).", "optB88-vdW single point on a slab in our DFT code, with a search for lower electronic states, 2 runs (76 to 91 atoms): 162 to 349 s each on 16 vCPUs (AMD EPYC, Intel Xeon).", "RPBE single point on a slab in our DFT code, with a search for lower electronic states, 2 runs (76 to 91 atoms): 51 to 339 s each on 16 vCPUs (AMD EPYC, Intel Xeon).", "rev-vdW-DF2 force constants of an adsorbate by finite differences in our DFT code, 3 runs (91 atoms): 505 to 1,701 s each on 16 vCPUs (AMD EPYC, Intel Xeon)."]}